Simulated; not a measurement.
{"formula": "Ti5Al2", "space_group": "C2/m", "property": "a calculation that gave no result", "of": {"calculation": "magnetocrystalline anisotropy", "settings": {"functional": "r2SCAN", "self-consistent": false}}, "method": {"name": "magnetocrystalline anisotropy, for the crystal as relaxed in r²SCAN", "program": "dft"}, "caution": "The crystal's structure or ground state is in some doubt; see the notes after the results.", "structure": {"cell": {"a": 9.408, "b": 3.876, "c": 6.457, "beta": 96.61}, "sites": [["Ti", "2a", 0, 0, 0], ["Ti", "4i", 0.1445, 0, 0.4264], ["Ti", "4i", 0.2819, 0, 0.8568], ["Al", "4i", 0.4284, 0, 0.2874]], "relaxed_in": "r²SCAN", "starting_structure": "a calculated one from the Alexandria database"}, "ground_state": {"method": "r²SCAN", "program": "dft", "energy_above_hull_meV_per_atom": 39, "magnetic_order": "antiferromagnetic"}, "notes_on_the_results": {"notes": ["The anisotropy is not settled, since the spins' response to spin–orbit coupling could not be solved.", "The remaining notes are on the crystal's structure and ground state.", "DFT often gives a metal weak moments that the real one lacks, so this one's may not be real.", "In its magnetic order, a distortion strains the crystal by up to 0.3%, which is averaged out in the structure that is given."]}, "run_times": {"this_calculation": ["r²SCAN single point with force-theorem magnetic anisotropy, stopped by an error (14 atoms, 200 k-points, spin-polarised): 91 s on 16 vCPUs (Intel Xeon)."]}}